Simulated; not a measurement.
{"conductor": "Ru2Al3 (Os2Al3 type)", "space_group": "I4/mmm (139)", "shape": "a free-standing (001) film with both faces ending in Al that, as cut, lies 1.26 Å above the next layer, of Ru", "atoms_in_the_bare_cut's_repeat": "Al12Ru8", "nominal_thickness_nm_at_r²SCAN's_lattice": 2.86, "series": ["The (001) films of Ru2Al3 (Os2Al3 type) with both faces ending in Al that, as cut, lies 1.26 Å above the next layer, of Ru", "Conductors' bare films of about 3 nm in thickness"], "about": "The ballistic conductance counts the channels that are open along the current, with the atoms at rest. It's the most that this perfect periodic structure could pass, with ideal contacts, and isn't a resistivity: a real line conducts far less once it's longer than a mean free path, and roughness can scatter its surface's states most.", "method": "Plane-wave PAW DFT in VASP, in r²SCAN, PBEsol, RPBE and PBEsol+SOC, at 450 eV, with the datasets Al and Ru_pv, about 15 Å of vacuum and no dipole correction. The structure is r²SCAN's, and in PBEsol and RPBE it's scaled evenly to that method's own bulk volume, without being relaxed again. PBEsol+SOC adds spin–orbit coupling to PBEsol's converged potential, without further self-consistency. The self-consistent run, which gives the work function, has a Gaussian smearing of 0.06 eV, and k-points that span 60 Å or more. In its fixed potential we took the bands and their slopes at 312 k-points in r²SCAN, on a mesh that is 2 times as fine near the Fermi level. Our own script then continued each level linearly across its cell of that mesh, found the chemical potential at 300 K, and averaged the number of open channels over the electrons' energies. The bulk's values are calculated likewise, along the same direction. The nominal thickness is that of a layer that holds the conductor's atoms at the bulk's mean volume for an atom. The excess energy is at 0 K, over as much of the bulk crystal as its atoms make. 1 fΩ m² is 10⁻¹⁵ Ω m², and one quantum is 77.5 µS.", "structure_found_by": "It's a flat cut through the crystal. It keeps r²SCAN's bulk lattice along its plane, in the shortest repeat. PBEsol relaxed all its atoms, both as cut and from a shaken start with no symmetry. The shaken one ended no lower, to within 7 meV, so r²SCAN then relaxed the other. Longer repeats and other packings weren't searched, so it needn't be the lowest form, and a real film might reconstruct or break up. r²SCAN's relaxation has 0.1 eV of smearing, and k-points that span 40 Å or more. With those it also tried a start with parallel moments and one with mixed signs. No moment of 0.1 μB stayed that lowers the cell by 3 meV, so the final runs start with no spin.", "tests": "Our sums gave free electrons' exact conductance within 1% in one, two and three dimensions, but they can miscount at a node or a small gap, usually upwards, unless the mesh there is very fine. Several metals' bulk conductances are within about 1% of those that a second code, our DFT code, gave by another method, and CoSi's and CuAl2's within 3%. A finer mesh moved most tested bulks' by at most about 1%. In seven films, of Cu, Ru, Mo, NiAl, MoP, CoSi and NbAs, a cutoff of 600 eV, 5 Å more vacuum, denser k-points or a finer mesh for the bands moved r²SCAN's conductance by at most 1.1%, its excess energy by 0.4% and its work function by 0.03 eV (0.7%). ", "lab_check": "The conductance hasn't been checked against measurements. The work functions missed our check, on 24 clean faces of ten elements, in films of 1.5 nm or more, against Derry, Kern and Worth's recommended values (as arXiv:1902.07811 quotes them). On average r²SCAN's were 0.28 eV (5.9%) off, PBEsol's 0.20 eV (4.2%) and RPBE's 0.41 eV (8.7%), mostly too low, where our mark was 5%. Their changes between faces were 38 to 43% off, against a mark of 35%, though about 89% had the right sign.", "results": {"r²SCAN": {"ballistic_conductance_along": {"[010]": {"in_quanta_of_2e2_over_h_per_nm_of_width": 17.9, "per_area_of_the_cross_section_per_fOhm_m2": 0.486, "the_bulk's_per_fOhm_m2": 0.488, "over_the_bulk's": 0.996, "quanta_with_the_chemical_potential_shifted_by_eV": {"-0.2": 20.2, "-0.1": 18.8, "+0.1": 16.9, "+0.2": 16.0}, "conductivity_over_the_bulk's_if_all_states_had_one_lifetime": 1.01}, "[110]": {"in_quanta_of_2e2_over_h_per_nm_of_width": 18.2, "per_area_of_the_cross_section_per_fOhm_m2": 0.494, "the_bulk's_per_fOhm_m2": 0.514, "over_the_bulk's": 0.962, "quanta_with_the_chemical_potential_shifted_by_eV": {"-0.2": 21.1, "-0.1": 19.4, "+0.1": 17.0, "+0.2": 15.9}, "conductivity_over_the_bulk's_if_all_states_had_one_lifetime": 1.01}}, "density_of_states_at_the_chemical_potential_per_eV_and_atom_of_the_conductor": 0.214, "the_bulk's_density_of_states": 0.234, "work_function_eV": 3.29, "excess_energy_eV_per_atom": 0.081, "excess_energy_per_nominal_surface_J_m2": 1.37}, "PBEsol": {"lengths_scaled_by": 0.9988, "ballistic_conductance_along": {"[010]": {"in_quanta_of_2e2_over_h_per_nm_of_width": 18.0, "per_area_of_the_cross_section_per_fOhm_m2": 0.49, "the_bulk's_per_fOhm_m2": 0.493, "over_the_bulk's": 0.994, "quanta_with_the_chemical_potential_shifted_by_eV": {"-0.2": 21.5, "-0.1": 19.5, "+0.1": 17.0, "+0.2": 16.0}, "conductivity_over_the_bulk's_if_all_states_had_one_lifetime": 1.01}, "[110]": {"in_quanta_of_2e2_over_h_per_nm_of_width": 18.3, "per_area_of_the_cross_section_per_fOhm_m2": 0.498, "the_bulk's_per_fOhm_m2": 0.518, "over_the_bulk's": 0.961, "quanta_with_the_chemical_potential_shifted_by_eV": {"-0.2": 22.3, "-0.1": 20.1, "+0.1": 17.1, "+0.2": 15.8}, "conductivity_over_the_bulk's_if_all_states_had_one_lifetime": 1.01}}, "density_of_states_at_the_chemical_potential_per_eV_and_atom_of_the_conductor": 0.231, "the_bulk's_density_of_states": 0.255, "work_function_eV": 3.33, "excess_energy_eV_per_atom": 0.084, "excess_energy_per_nominal_surface_J_m2": 1.43}, "RPBE": {"lengths_scaled_by": 1.0128, "ballistic_conductance_along": {"[010]": {"in_quanta_of_2e2_over_h_per_nm_of_width": 17.7, "per_area_of_the_cross_section_per_fOhm_m2": 0.475, "the_bulk's_per_fOhm_m2": 0.478, "over_the_bulk's": 0.994, "quanta_with_the_chemical_potential_shifted_by_eV": {"-0.2": 21.0, "-0.1": 19.1, "+0.1": 16.7, "+0.2": 15.6}, "conductivity_over_the_bulk's_if_all_states_had_one_lifetime": 1.01}, "[110]": {"in_quanta_of_2e2_over_h_per_nm_of_width": 18.0, "per_area_of_the_cross_section_per_fOhm_m2": 0.482, "the_bulk's_per_fOhm_m2": 0.501, "over_the_bulk's": 0.961, "quanta_with_the_chemical_potential_shifted_by_eV": {"-0.2": 21.8, "-0.1": 19.6, "+0.1": 16.7, "+0.2": 15.4}, "conductivity_over_the_bulk's_if_all_states_had_one_lifetime": 1.01}}, "density_of_states_at_the_chemical_potential_per_eV_and_atom_of_the_conductor": 0.24, "the_bulk's_density_of_states": 0.265, "work_function_eV": 3.22, "excess_energy_eV_per_atom": 0.072, "excess_energy_per_nominal_surface_J_m2": 1.18}, "PBEsol+SOC": {"lengths_scaled_by": 0.9988, "ballistic_conductance_along": {"[010]": {"in_quanta_of_2e2_over_h_per_nm_of_width": 18.0, "per_area_of_the_cross_section_per_fOhm_m2": 0.489, "the_bulk's_per_fOhm_m2": 0.491, "over_the_bulk's": 0.995, "quanta_with_the_chemical_potential_shifted_by_eV": {"-0.2": 21.7, "-0.1": 19.5, "+0.1": 16.9, "+0.2": 15.9}, "conductivity_over_the_bulk's_if_all_states_had_one_lifetime": 1.03}, "[110]": {"in_quanta_of_2e2_over_h_per_nm_of_width": 18.2, "per_area_of_the_cross_section_per_fOhm_m2": 0.493, "the_bulk's_per_fOhm_m2": 0.51, "over_the_bulk's": 0.967, "quanta_with_the_chemical_potential_shifted_by_eV": {"-0.2": 22.4, "-0.1": 20.0, "+0.1": 16.9, "+0.2": 15.6}, "conductivity_over_the_bulk's_if_all_states_had_one_lifetime": 1.03}}, "density_of_states_at_the_chemical_potential_per_eV_and_atom_of_the_conductor": 0.232, "the_bulk's_density_of_states": 0.257}}, "agreement_on_the_conductance_per_area": {"[010]": {"range_across_methods_as_percent_of_their_mean": 3, "it_is": "within 3% of the bulk's in at least one method"}, "[110]": {"range_across_methods_as_percent_of_their_mean": 3, "it_is": "below the bulk's in every method"}}, "inside_the_film": {"about": "In r²SCAN. The shares of the conductance along [010] weigh each state by its projections on the atoms' spheres, which favour d orbitals.", "layers": 20, "spacings_of_the_top_layers_in_the_bulk_and_here_A": [[1.26, 1.161], [1.51, 1.558], [1.51, 1.487]], "percent_of_the_conductance_by_layer_from_the_top": [["Al", 0.9], ["Ru", 11.3], ["Al", 0.5], ["Ru", 9.2], ["Al", 1.2], ["Al", 0.9], ["Ru", 11.8], ["Al", 0.6], ["Ru", 12.4], ["Al", 1.3], ["Al", 1.3], ["Ru", 12.4], ["Al", 0.6], ["Ru", 11.8], ["Al", 0.9], ["Al", 1.2], ["Ru", 9.2], ["Al", 0.5], ["Ru", 11.3], ["Al", 0.9]], "surface_states": {"about": "States with over three quarters of their weight within 5 Å of the outermost atoms. We haven't tested which of them are topological.", "percent_of_the_conductance": 22, "percent_of_the_atoms_that_lie_there": 40}}, "structure_in_r²SCAN": {"repeat_A": [[3.076, 0.0, 0.0], [0.0, 3.076, 0.0]], "currents'_directions": {"[010]": [1.0, 0.0, 0.0], "[110]": [0.707, -0.707, 0.0]}, "atoms_A": [["Al", 1.538, 1.538, 7.602], ["Ru", 0.0, 0.0, 8.763], ["Al", 1.538, 1.538, 10.32], ["Ru", 0.0, 0.0, 11.808], ["Al", 1.538, 1.538, 13.072], ["Al", 0.0, 0.0, 14.656], ["Ru", 1.538, 1.538, 15.915], ["Al", 0.0, 0.0, 17.427], ["Ru", 1.538, 1.538, 18.939], ["Al", 0.0, 0.0, 20.199], ["Al", 1.538, 1.538, 21.801], ["Ru", 0.0, 0.0, 23.061], ["Al", 1.538, 1.538, 24.573], ["Ru", 0.0, 0.0, 26.085], ["Al", 1.538, 1.538, 27.344], ["Al", 0.0, 0.0, 28.928], ["Ru", 1.538, 1.538, 30.192], ["Al", 0.0, 0.0, 31.68], ["Ru", 1.538, 1.538, 33.237], ["Al", 0.0, 0.0, 34.398]]}, "run_times": ["r²SCAN relaxation of a bulk crystal, in VASP, 2 runs (5 atoms): 352 to 888 s each on 16 vCPUs (Intel Xeon).", "r²SCAN bands of a bulk crystal, in VASP (5 atoms): 6,323 s on 32 vCPUs (AMD EPYC).", "PBEsol relaxation of a bulk crystal, in VASP, 2 runs (5 atoms): 86 to 304 s each on 16 vCPUs (AMD EPYC, Intel Xeon).", "PBEsol bands of a bulk crystal, in VASP (5 atoms): 2,374 s on 32 vCPUs (AMD EPYC).", "RPBE relaxation of a bulk crystal, in VASP, 2 runs (5 atoms): 254 to 398 s each on 16 vCPUs (AMD EPYC).", "RPBE bands of a bulk crystal, in VASP (5 atoms): 2,535 s on 32 vCPUs (AMD EPYC).", "PBEsol bands with spin–orbit coupling of a bulk crystal, in VASP (5 atoms): 25,404 s on 32 vCPUs (AMD EPYC).", "PBEsol relaxation of a film, in VASP, 2 runs (20 atoms): 220 to 1,469 s each on 16 vCPUs (AMD EPYC, Intel Xeon).", "r²SCAN relaxation of a film, in VASP (20 atoms): 673 s on 16 vCPUs (AMD EPYC).", "r²SCAN single point of a film, in VASP, 2 runs (20 atoms): 1,626 to 8,628 s each on 16 vCPUs (AMD EPYC).", "r²SCAN bands of a film, in VASP (20 atoms): 5,181 s on 16 vCPUs (Intel Xeon).", "r²SCAN single point of a bulk crystal, in VASP (5 atoms): 637 s on 16 vCPUs (AMD EPYC).", "PBEsol bands of a film, in VASP (20 atoms): 2,278 s on 16 vCPUs (Intel Xeon).", "PBEsol single point of a bulk crystal, in VASP (5 atoms): 157 s on 16 vCPUs (AMD EPYC).", "RPBE bands of a film, in VASP (20 atoms): 2,317 s on 16 vCPUs (Intel Xeon).", "RPBE single point of a bulk crystal, in VASP (5 atoms): 261 s on 16 vCPUs (Intel Xeon).", "PBEsol bands with spin–orbit coupling of a film, in VASP (20 atoms): 9,603 s on 16 vCPUs (Intel Xeon)."]}